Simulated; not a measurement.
{"formula": "ZrFe4Sn", "space_group": "F-43m", "property": "band gap", "method": {"name": "HSE06, without phonons or spin–orbit coupling", "program": "dft", "known_error": "In our tests HSE06 closed several narrow gaps, of up to 0.3 eV, and an optical one of 0.75 eV. A zero can also be false where the real crystal has a lower symmetry."}, "notes": ["The remaining notes are on the crystal's structure and ground state.", "r²SCAN puts the magnetic metals Cr, Fe and Co too low in energy beside many of their compounds, so one that has been made can seem unstable, most of all where that element is among its competing phases.", "r²SCAN can give a metal moments that are too large, or that the real one lacks, and can choose the wrong order."], "structure": {"cell": {"a": 7.111}, "sites": [["Zr", "4a", 0, 0, 0], ["Fe", "16e", 0.6266, 0.6266, 0.6266], ["Sn", "4c", 0.25, 0.25, 0.25]], "relaxed_in": "r²SCAN", "starting_structure": "a calculated one from the Open Quantum Materials Database"}, "values": {"band_gap_eV": 0.0}, "ground_state": {"method": "r²SCAN", "program": "dft", "energy_above_hull_meV_per_atom": 65, "band_gap_eV": 0.0, "band_gap_with_spin_orbit_eV": 0.0, "magnetic_order": "ferrimagnetic"}, "notes_on_the_results": {"notes": ["Neither spin has a gap at the Fermi level in HSE06."]}, "run_times": {"this_property": ["HSE06 single point with band energies (6 atoms, 6×6×6 k-mesh, bands at 9 k-points, spin-polarised): 47 s on 16 vCPUs (AMD EPYC).", "HSE06 single point (6 atoms, 6×6×6 k-mesh, spin-polarised): 23 s on 16 vCPUs (AMD EPYC).", "Together these used 19 vCPU-minutes."]}}